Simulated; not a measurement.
{"formula": "CoGa2F9", "space_group": "C2/m", "property": "lattice thermal conductivity", "of": {"temperature_K": 300}, "method": {"name": "harmonic phonons by finite displacements in r²SCAN+U", "program": "Our DFT code for the forces and phonopy 4.13 for the interpolation, with our own scripts for the force constants and sums", "known_error": "In our tests of r²SCAN, 11 of 136 crystals with a measured structure had an imaginary mode, and in 7 crystals whose lowest mode was at 20i to 73i cm⁻¹, VASP's lay within 9 cm⁻¹ of it."}, "notes": ["Its magnetic state has less symmetry than its space group, as has any distortion that comes with it, which can split modes, and where it makes two kinds of one named point, the softer is listed.", "Wavevectors q are in the reciprocal axes of the conventional cell.", "The remaining notes are on the crystal's structure and ground state.", "In our tests on five chlorides and bromides, the gap in r²SCAN with a U was up to 1.5 eV too narrow. We have tested no fluoride, whose gap may be several eV too narrow.", "r²SCAN+U can choose the wrong magnetic order, or give one to a crystal that really has none.", "With a U, an order of the d orbitals can distort a crystal far more than it really does."], "caution": "Some of these results are doubtful; see the notes after them.", "values": {"conductivity_W_per_m_K": null}, "structure": {"cell": {"a": 9.239, "b": 5.349, "c": 6.539, "beta": 90.27}, "sites": [["Co", "2a", 0, 0, 0], ["Ga", "4i", 0.3324, 0, 0.3348], ["F", "2d", 0, 0.5, 0.5], ["F", "4f", 0.25, 0.25, 0.5], ["F", "4i", 0.1554, 0, 0.1797], ["F", "8j", 0.0939, 0.2539, 0.8373]], "relaxed_in": "r²SCAN+U (U = 2.3 eV on Co)", "starting_structure": "a calculated one, made by putting other elements into a structure from the Materials Project or the Crystallography Open Database and relaxing it with the learned potential PET-OMat"}, "ground_state": {"method": "r²SCAN+U", "program": "our DFT code", "energy_above_hull_meV_per_atom": 37, "magnetic_order": "antiferromagnetic"}, "notes_on_the_results": {"notes": ["No conductivity was calculated, since the Boltzmann equation needs every phonon to be real.", "There are imaginary modes at 4 of the 8 wavevectors that were calculated. The lowest calculated mode is 77i cm⁻¹ at q = (0, 0, 1/2). It has 100% of its kinetic energy on F. F moves furthest. So the crystal would distort at 0 K, unless zero-point motion prevents it. Heat can make such a structure stable, which harmonic phonons can't show.", "Its d or f orbitals are ordered, and how its modes split depends on which of their states the search found.", "The remaining notes are on the crystal's structure and ground state.", "The crystal's relaxation began in space group P-3m1 with 12 atoms in the primitive cell, and didn't keep that symmetry."]}, "run_times": {"this_property": ["Our DFT code, r²SCAN+U single point, 188 runs (spin-polarised): from 26 s (24 atoms, 96 k-points) to 2.0 min (48 atoms, 48 k-points) on 16 vCPUs (AMD EPYC), summing to 3.5 h.", "Our DFT code, PBEsol+U single point, 4 runs (24 atoms, spin-polarised): from 11 s (18 k-points, light settings) to 25 s (32 k-points) on 4 vCPUs (AMD EPYC), summing to 72 s.", "Our DFT code, PBEsol+U single point (24 atoms, 120 k-points, spin-polarised): 17 s on 16 vCPUs (AMD EPYC).", "Our DFT code, PBEsol+U search for the lowest filling of the orbitals, 2 runs (24 atoms, 8 k-points, spin-polarised, light settings): 10 to 54 s each on 4 vCPUs (AMD EPYC).", "Our DFT code, PBEsol+U relaxation (24 atoms, 32 k-points, spin-polarised, 9 steps): 25 s on 16 vCPUs (AMD EPYC).", "Our DFT code, PBEsol+U single point with band energies, 2 runs (24 atoms, 120 k-points, spin-polarised): 17 s (bands at 27 k-points) and 24 s (bands at 78 k-points) on 16 vCPUs (AMD EPYC).", "Our DFT code, PBEsol+U DFPT permittivity and Born charges with their ground state (24 atoms, 48 k-points, further k-points of its own for the field's response, spin-polarised): 2.6 min on 16 vCPUs (AMD EPYC).", "phonopy, phonon spectrum and thermal properties from given force constants (12 atoms): 6 s on 4 vCPUs (AMD EPYC).", "phonopy, phonon density of states from given force constants (12 atoms): 3 s on 4 vCPUs (AMD EPYC).", "Together these used 57 vCPU-hours."]}}